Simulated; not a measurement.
{"formula": "Ni3FeSe4", "space_group": "P-43m", "property": "quasiparticle band gap", "method": {"name": "G₀W₀ from r²SCAN+U, without phonons or spin–orbit coupling", "program": "VASP 6.6.1", "known_error": "We have no test of this start against measurement, and in our tests on 16 magnetic insulators of 3d metals, G₀W₀ from r²SCAN missed the measured gap, mostly an optical one, by 0.35 eV on average and by 1.1 at worst, and was usually too narrow, but in one more, which r²SCAN leaves nearly without a gap, it was 2.3 eV too narrow."}, "notes": ["The remaining notes are on the crystal's structure and ground state.", "Without a U, r²SCAN can turn an insulating sulfide or selenide with moments into a metal, as r²SCAN did GaV₄S₈ in our tests, though most such metals had no gap in HSE06 either.", "r²SCAN can give a metal moments that are too large, or that the real one lacks, and can choose the wrong order."], "structure": {"cell": {"a": 5.376}, "sites": [["Ni", "3c", 0, 0.5, 0.5], ["Fe", "1b", 0.5, 0.5, 0.5], ["Se", "4e", 0.2481, 0.2481, 0.2481]], "relaxed_in": "r²SCAN", "starting_structure": "a calculated one from the Open Quantum Materials Database"}, "values": {"band_gap_eV": null}, "ground_state": {"method": "r²SCAN", "program": "our DFT code", "energy_above_hull_meV_per_atom": 37, "band_gap_eV": 0.0, "magnetic_order": "ferrimagnetic"}, "notes_on_the_results": {"notes": ["G₀W₀ gives no result, since VASP's run in r²SCAN+U ended with no gap, and so would screen the crystal as a metal."]}, "run_times": {"this_property": ["VASP, ground state for G₀W₀, unfinished (8 atoms, 4 k-points): 77 s on 16 vCPUs (Intel Xeon)."]}}